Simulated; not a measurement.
{"formula": "Sr10TiRu4O20", "space_group": "I4/mmm", "property": "electric field gradients and quadrupole couplings", "method": {"name": "r²SCAN", "program": "dft", "known_error": "In our tests on 74 crystals, none a known magnet or with a U, 83 quadrupole couplings lay typically 10% from the measured ones, but small ones can be far off, and in four salts with nearly degenerate d orbitals Fe's Mössbauer splittings were mostly 1.6 to 3 times too large."}, "notes": ["The gradients are for atoms at rest. Vzz is the tensor's principal value of largest size. A coupling is the size of eQVzz/h, for the isotope's tabulated quadrupole moment Q (Stone, IAEA, INDC(NDS)-0833, 2021). A site's number counts its element's sites in the structure's order.", "The gradients are those of the magnetic state, whose order, uneven filling of the orbitals or slight distortion can give a site a gradient or an asymmetry that the structure's symmetry forbids. Where it makes a site's atoms differ, the largest is given. An NQR line leaves out the hyperfine field of that order, which would split it.", "The remaining notes are on the crystal's structure and ground state.", "Without a U, r²SCAN can turn an insulating oxide or halide with moments into a metal.", "r²SCAN can give a metal moments that are too large, or that the real one lacks, and can choose the wrong order."], "caution": "The crystal's structure or ground state is in some doubt; see the notes after the results.", "structure": {"cell": {"a": 3.89, "c": 63.335}, "sites": [["Sr", "4e", 0, 0, 0.0704], ["Sr", "4e", 0, 0, 0.129], ["Sr", "4e", 0, 0, 0.2708], ["Sr", "4e", 0, 0, 0.3294], ["Sr", "4e", 0, 0, 0.4712], ["Ti", "2a", 0, 0, 0], ["Ru", "4e", 0, 0, 0.1999], ["Ru", "4e", 0, 0, 0.4002], ["O", "4c", 0, 0.5, 0], ["O", "4e", 0, 0, 0.0314], ["O", "4e", 0, 0, 0.1675], ["O", "4e", 0, 0, 0.2323], ["O", "4e", 0, 0, 0.3678], ["O", "4e", 0, 0, 0.4327], ["O", "8g", 0, 0.5, 0.0997], ["O", "8g", 0, 0.5, 0.1999]], "relaxed_in": "r²SCAN", "starting_structure": "a calculated one from the Materials Project"}, "values": {"sites": {"Sr1": {"Vzz_1e21_V_per_m2": -3.78, "asymmetry": 0.0, "isotope": "87Sr", "quadrupole_coupling_size_MHz": 27.9, "highest_NQR_line_MHz": 4.64}, "Sr2": {"Vzz_1e21_V_per_m2": -3.42, "asymmetry": 0.0, "isotope": "87Sr", "quadrupole_coupling_size_MHz": 25.2, "highest_NQR_line_MHz": 4.21}, "Sr3": {"Vzz_1e21_V_per_m2": -3.44, "asymmetry": 0.0, "isotope": "87Sr", "quadrupole_coupling_size_MHz": 25.3, "highest_NQR_line_MHz": 4.22}, "Sr4": {"Vzz_1e21_V_per_m2": -3.45, "asymmetry": 0.0, "isotope": "87Sr", "quadrupole_coupling_size_MHz": 25.4, "highest_NQR_line_MHz": 4.24}, "Sr5": {"Vzz_1e21_V_per_m2": -3.61, "asymmetry": 0.0, "isotope": "87Sr", "quadrupole_coupling_size_MHz": 26.6, "highest_NQR_line_MHz": 4.43}, "Ti": {"Vzz_1e21_V_per_m2": -0.4, "asymmetry": 0.0, "Vzz_axis": "along c (towards a neighbouring O)", "isotope": "49Ti", "quadrupole_coupling_size_MHz": 2.39, "highest_NQR_line_MHz": 0.513}, "Ru1": {"Vzz_1e21_V_per_m2": null}, "Ru2": {"Vzz_1e21_V_per_m2": null}, "O1": {"Vzz_1e21_V_per_m2": 1.41, "asymmetry": 0.75, "isotope": "17O", "quadrupole_coupling_size_MHz": 0.876, "highest_NQR_line_MHz": 0.241}, "O2": {"Vzz_1e21_V_per_m2": -0.33, "asymmetry": 0.0, "isotope": "17O", "quadrupole_coupling_size_MHz": 0.203, "highest_NQR_line_MHz": 0.061}, "O3": {"Vzz_1e21_V_per_m2": 6.43, "asymmetry": 0.0, "isotope": "17O", "quadrupole_coupling_size_MHz": 3.98, "highest_NQR_line_MHz": 1.19}, "O4": {"Vzz_1e21_V_per_m2": 6.42, "asymmetry": 0.0, "isotope": "17O", "quadrupole_coupling_size_MHz": 3.97, "highest_NQR_line_MHz": 1.19}, "O5": {"Vzz_1e21_V_per_m2": 6.41, "asymmetry": 0.0, "isotope": "17O", "quadrupole_coupling_size_MHz": 3.97, "highest_NQR_line_MHz": 1.19}, "O6": {"Vzz_1e21_V_per_m2": 6.4, "asymmetry": 0.0, "isotope": "17O", "quadrupole_coupling_size_MHz": 3.96, "highest_NQR_line_MHz": 1.19}, "O7": {"Vzz_1e21_V_per_m2": 9.38, "asymmetry": 0.04, "isotope": "17O", "quadrupole_coupling_size_MHz": 5.81, "highest_NQR_line_MHz": 1.74}, "O8": {"Vzz_1e21_V_per_m2": 9.39, "asymmetry": 0.03, "isotope": "17O", "quadrupole_coupling_size_MHz": 5.81, "highest_NQR_line_MHz": 1.74}}}, "ground_state": {"method": "r²SCAN", "program": "dft", "energy_above_hull_meV_per_atom": 5, "magnetic_order": "antiferromagnetic", "kind_of_order_is_decided_in_this_method": false}, "notes_on_the_results": {"notes": ["In 10²¹ V/m², Vzz comes out as −3.01 (asymmetry 0.00) at Ru1 and −3.03 (asymmetry 0.00) at Ru2. That isn't given as a value, since it changes much with the k-points.", "At Sr1, Sr2, Sr3, Sr4, Sr5, O1, O2, O3, O4, O5, O6, O7 and O8, a coarser mesh of k-points may change the gradient by up to a quarter, or by 0.04 × 10²¹ V/m² where it is small.", "The remaining notes are on the crystal's structure and ground state.", "The magnetic order is undecided, since the lowest states are too close to rank with confidence.", "The Ru ions lie on a symmetry axis and, by a rough count from the net moment, may have their d level partly filled, and no run started from a Jahn–Teller distortion that alternates from ion to ion. So r²SCAN could have missed a gap that needs such a distortion, or an order of the orbitals or charges.", "The ground state leaves out spin–orbit coupling, which is strong on Ru, and can change or remove the moments, and with them the order and any gap."]}, "run_times": {"this_property": ["r²SCAN single point with electric field gradients, 2 runs (70 atoms, spin-polarised): 3.9 min (121 k-points) and 4.8 min (169 k-points) on 16 vCPUs (Intel Xeon)."]}}